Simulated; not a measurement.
{"formula": "Y2CuP", "space_group": "Amm2", "property": "magnetic ground state among collinear orders", "method": {"name": "r²SCAN", "program": "dft", "known_error": "On metals with no moment on V to Ni or in an f shell in our tests, it told rightly whether a magnet has a net moment or is an antiferromagnet in 4 of 7, gave moments to 7 of 18 that have no magnetic order, and made weak magnets' moments several times too large. Its competing phases and elements may have used any of our builds. Put on one zero, their energies agreed within 0.13 meV per atom in nine of ten, but about one magnetic run in fifty ended in another state."}, "notes": ["The moments are spins alone, and a site's is that within a sphere whose radius is about 0.4 of its atom's shortest bond.", "A label such as Y1 counts that element's sites, in the structure's order.", "The polarisation is averaged over about 0.1 eV.", "r²SCAN can give a metal moments that are too large, or that the real one lacks, and can choose the wrong order."], "caution": "Some of these results are doubtful; see the notes after them.", "values": {"magnetic_order": "ferromagnetic", "kind_of_order_is_decided_in_this_method": true, "net_moment_μB_per_formula_unit": 0.93, "magnetisation_T": 0.13, "site_moments_μB": {"Y1": 0.17, "Y2": 0.16, "Cu": 0.04}, "spin_polarisation_at_fermi_level_percent": 4, "list_of_orders": [{"order": "parallel spins (0.2 μB on only half of the Y)", "energy_meV_per_magnetic_atom": 0}, {"order": "spins opposed in all of the Y1–Y2 pairs at 3.63 Å (0.2 μB on only half of the Y)", "energy_meV_per_magnetic_atom": 4.5}, {"order": "no moments", "energy_meV_per_magnetic_atom": 35}]}, "structure": {"cell": {"a": 3.957, "b": 3.978, "c": 10.643}, "sites": [["Y", "2a", 0, 0, 0], ["Y", "2b", 0.5, 0, 0.2862], ["Cu", "2a", 0, 0, 0.7107], ["P", "2b", 0.5, 0, 0.5707]], "relaxed_in": "r²SCAN", "starting_structure": "a calculated one from the Alexandria database"}, "ground_state": {"method": "r²SCAN", "program": "dft", "energy_above_hull_meV_per_atom": 89}, "notes_on_the_results": {"notes": ["By their coarse meshes of k-points, the list's energies can be several meV off.", "This is the lowest state found from eight collinear starts. The list's distances and energies, per Y, are from rougher runs with fewer k-points, on the structure relaxed from parallel spins. With the two compared states relaxed and with the full k-points, the best other state lies 4.2 meV per Y higher."]}}